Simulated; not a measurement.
{"material": "amorphous Ga₂Ge₂O₇ on 4H-SiC", "family": "amorphous insulators on GaN and silicon carbide", "design": {"channel": "4H-SiC", "host": "Ge", "guest": "Ga", "share": 0.5, "nitrogen": 0}, "what": "one periodic stack of amorphous Ga₂Ge₂O₇ and 4H-SiC(0001), with two interfaces", "formula": "Ga20C120Ge20H24O82Si120", "method": "Quenched from the melt with the learned potential PET-MAD, and partly relaxed in r²SCAN with the channel's inner planes held. The barriers use this stack's line-up, HSE06 edges for the channel, and dielectric-dependent PBE0 edges for the vibrating glass. The channel is two mirrored halves, whose backs are capped with hydrogen and face each other across a gap.", "check_against_measurements": {"summary": "Barriers for holes were compared with 18 photoemission values from three groups, mostly of simple oxides on GaN. A change of insulator within one group's values was 0.63 eV off, against 1.03 eV for predicting no change, but among the metal oxides alone it was hardly better than predicting no change. Barriers for electrons failed the same check (1.6 eV off, no better than no change), and oxynitrides, the interface's own dipole and the other properties are unchecked.", "properties": {"barrier for holes": {"bar": "missed, with an error in a change of 0.63 eV, where 0.5 was allowed and predicting no change gives 1.03", "least_change_taken_as_resolved": "0.65 eV"}}, "failed": {"barrier for electrons": "an error in a change of 1.63 eV, against a bar of 0.50 and 1.60 for predicting no change"}}, "known_limit": "Against 12 measured cases on GaN and SiC, ten of this method's conduction edges were within about 0.8 eV, as often high as low. MgO's was about 3 eV too low, and that of an oxide of Al and Ti 1.5 eV too high. So a change in the barrier for electrons between insulators was no better than predicting none.", "caveats": ["By our own rule, a cell is partly crystallised if its cations' strongest Bragg peak is over half a perfect crystal's. Glassy ones have 0.15 to 0.4 of it, and some lie between.", "The hybrid's gaps of these glasses can miss those of real films by about 2 eV either way. Silica's is 9.9 eV against a measured 8.9 (Afanas'ev and Stesmans, 2000), and MgO's barriers on GaN are 2.3 eV for holes and 0.1 for electrons, against a measured 1.2 and 2.8 (Supardan and colleagues, 2019)."], "quench_ps": 14.1, "partly_crystallised": false, "strongest_bragg_peak_of_the_cations": 0.223, "barriers_ev": {"electrons": -0.199, "holes": 2.763}, "r2scan_gap_at_one_k_point_ev": 2.2, "largest_force_left_ev_angstrom": 0.05, "structure_from_learned_potential": {"lattice_angstrom": [[9.228, 5.328, 0.0], [-9.228, 5.328, 0.0], [0.0, 0.0, 47.106]], "sites_fractional": [["Si", 0.0016, 0.5028, 0.5811], ["Si", 0.1648, 0.8377, 0.5828], ["Si", 0.0024, 0.0054, 0.5811], ["Si", 0.1669, 0.3355, 0.5812], ["Si", 0.3341, 0.6725, 0.5817], ["Si", 0.3324, 0.1692, 0.5813], ["Si", 0.4974, 0.5038, 0.5824], ["Si", 0.6726, 0.8429, 0.5843], ["Si", 0.5023, 0.0075, 0.5814], ["Si", 0.6692, 0.3398, 0.5819], ["Si", 0.8315, 0.6719, 0.5802], ["Si", 0.8336, 0.1699, 0.582], ["C", 0.1668, 0.6722, 0.5688], ["C", 0.3323, 0.0014, 0.5686], ["C", 0.1678, 0.1692, 0.5674], ["C", 0.3332, 0.5048, 0.5684], ["C", 0.5035, 0.8393, 0.5695], ["C", 0.5009, 0.3373, 0.5691], ["C", 0.6643, 0.6712, 0.569], ["C", 0.8361, 0.0051, 0.5684], ["C", 0.6687, 0.1732, 0.5683], ["C", 0.8341, 0.5047, 0.5683], ["C", 0.0002, 0.837, 0.5684], ["C", 0.9997, 0.3358, 0.5682], ["Si", 0.1668, 0.6679, 0.5285], ["Si", 0.3328, 0.9997, 0.5285], ["Si", 0.1666, 0.1668, 0.528], ["Si", 0.3335, 0.5009, 0.5285], ["Si", 0.5011, 0.8344, 0.529], ["Si", 0.5002, 0.334, 0.5286], ["Si", 0.6657, 0.6677, 0.5287], ["Si", 0.8336, 0.0007, 0.5286], ["Si", 0.6671, 0.1679, 0.5284], ["Si", 0.8332, 0.5004, 0.5282], ["Si", 0.0003, 0.8341, 0.5282], ["Si", 0.9997, 0.3333, 0.5284], ["C", 0.1667, 0.5, 0.5151], ["C", 0.3333, 0.8333, 0.5151], ["C", 0.1667, 1.0, 0.5151], ["C", 0.3333, 0.3333, 0.5151], ["C", 0.5, 0.6667, 0.5151], ["C", 0.5, 0.1667, 0.5151], ["C", 0.6667, 0.5, 0.5151], ["C", 0.8333, 0.8333, 0.5151], ["C", 0.6667, 1.0, 0.5151], ["C", 0.8333, 0.3333, 0.5151], ["C", 0.0, 0.6667, 0.5151], ["C", 0.0, 0.1667, 0.5151], ["Si", 0.1667, 0.5, 0.4749], ["Si", 0.3333, 0.8333, 0.4749], ["Si", 0.1667, 1.0, 0.4749], ["Si", 0.3333, 0.3333, 0.4749], ["Si", 0.5, 0.6667, 0.4749], ["Si", 0.5, 0.1667, 0.4749], ["Si", 0.6667, 0.5, 0.4749], ["Si", 0.8333, 0.8333, 0.4749], ["Si", 0.6667, 1.0, 0.4749], ["Si", 0.8333, 0.3333, 0.4749], ["Si", 0.0, 0.6667, 0.4749], ["Si", 0.0, 0.1667, 0.4749], ["C", 0.1667, 0.6667, 0.4615], ["C", 0.3333, 0.0, 0.4615], ["C", 0.1667, 0.1667, 0.4615], ["C", 0.3333, 0.5, 0.4615], ["C", 0.5, 0.8333, 0.4615], ["C", 0.5, 0.3333, 0.4615], ["C", 0.6667, 0.6667, 0.4615], ["C", 0.8333, 0.0, 0.4615], ["C", 0.6667, 0.1667, 0.4615], ["C", 0.8333, 0.5, 0.4615], ["C", 0.0, 0.8333, 0.4615], ["C", 0.0, 0.3333, 0.4615], ["Si", 0.1667, 0.6667, 0.4214], ["Si", 0.3333, 0.0, 0.4214], ["Si", 0.1667, 0.1667, 0.4214], ["Si", 0.3333, 0.5, 0.4214], ["Si", 0.5, 0.8333, 0.4214], ["Si", 0.5, 0.3333, 0.4214], ["Si", 0.6667, 0.6667, 0.4214], ["Si", 0.8333, 0.0, 0.4214], ["Si", 0.6667, 0.1667, 0.4214], ["Si", 0.8333, 0.5, 0.4214], ["Si", 0.0, 0.8333, 0.4214], ["Si", 0.0, 0.3333, 0.4214], ["C", 1.0, 0.5, 0.4082], ["C", 0.1667, 0.8333, 0.4082], ["C", 0.0, 0.0, 0.4082], ["C", 0.1667, 0.3333, 0.4082], ["C", 0.3333, 0.6667, 0.4082], ["C", 0.3333, 0.1667, 0.4082], ["C", 0.5, 0.5, 0.4082], ["C", 0.6667, 0.8333, 0.4082], ["C", 0.5, 1.0, 0.4082], ["C", 0.6667, 0.3333, 0.4082], ["C", 0.8333, 0.6667, 0.4082], ["C", 0.8333, 0.1667, 0.4082], ["Si", 1.0, 0.5, 0.368], ["Si", 0.1667, 0.8333, 0.368], ["Si", 0.0, 0.0, 0.368], ["Si", 0.1667, 0.3333, 0.368], ["Si", 0.3333, 0.6667, 0.368], ["Si", 0.3333, 0.1667, 0.368], ["Si", 0.5, 0.5, 0.368], ["Si", 0.6667, 0.8333, 0.368], ["Si", 0.5, 1.0, 0.368], ["Si", 0.6667, 0.3333, 0.368], ["Si", 0.8333, 0.6667, 0.368], ["Si", 0.8333, 0.1667, 0.368], ["C", 0.1667, 0.6667, 0.3546], ["C", 0.3333, 0.0, 0.3546], ["C", 0.1667, 0.1667, 0.3546], ["C", 0.3333, 0.5, 0.3546], ["C", 0.5, 0.8333, 0.3546], ["C", 0.5, 0.3333, 0.3546], ["C", 0.6667, 0.6667, 0.3546], ["C", 0.8333, 0.0, 0.3546], ["C", 0.6667, 0.1667, 0.3546], ["C", 0.8333, 0.5, 0.3546], ["C", 0.0, 0.8333, 0.3546], ["C", 0.0, 0.3333, 0.3546], ["H", 0.1667, 0.6667, 0.3318], ["H", 0.3333, 0.0, 0.3318], ["H", 0.1667, 0.1667, 0.3318], ["H", 0.3333, 0.5, 0.3318], ["H", 0.5, 0.8333, 0.3318], ["H", 0.5, 0.3333, 0.3318], ["H", 0.6667, 0.6667, 0.3318], ["H", 0.8333, 0.0, 0.3318], ["H", 0.6667, 0.1667, 0.3318], ["H", 0.8333, 0.5, 0.3318], ["H", 0.0, 0.8333, 0.3318], ["H", 0.0, 0.3333, 0.3318], ["Si", 0.9984, 0.5003, 0.9997], ["Si", 0.172, 0.8322, 0.9981], ["Si", 0.0034, 0.0032, 0.9985], ["Si", 0.1681, 0.3381, 0.0005], ["Si", 0.3362, 0.6662, 0.0007], ["Si", 0.3311, 0.1674, 0.999], ["Si", 0.5017, 0.5018, 0.0004], ["Si", 0.6674, 0.833, 0.0004], ["Si", 0.5039, 0.0019, 0.0022], ["Si", 0.6621, 0.3309, 0.0013], ["Si", 0.8324, 0.6671, 0.0001], ["Si", 0.8295, 0.1681, 0.9987], ["C", 0.1672, 0.6661, 0.013], ["C", 0.3338, 0.0008, 0.0126], ["C", 0.1665, 0.1688, 0.013], ["C", 0.3351, 0.5008, 0.0138], ["C", 0.5017, 0.834, 0.0141], ["C", 0.4965, 0.3328, 0.0134], ["C", 0.6677, 0.6678, 0.0143], ["C", 0.8351, 0.0023, 0.0118], ["C", 0.6675, 0.1677, 0.0146], ["C", 0.8317, 0.5, 0.0131], ["C", 0.004, 0.8346, 0.0115], ["C", 0.998, 0.3331, 0.0126], ["Si", 0.1666, 0.6668, 0.0532], ["Si", 0.3329, 1.0, 0.0532], ["Si", 0.1666, 0.167, 0.0532], ["Si", 0.3337, 0.5001, 0.0537], ["Si", 0.5004, 0.8332, 0.0538], ["Si", 0.4989, 0.3331, 0.0534], ["Si", 0.6668, 0.6668, 0.0538], ["Si", 0.8339, 0.0007, 0.0528], ["Si", 0.6671, 0.1668, 0.054], ["Si", 0.8331, 0.5002, 0.0533], ["Si", 0.0011, 0.8337, 0.0526], ["Si", 0.9993, 0.333, 0.0531], ["C", 0.1667, 0.5, 0.0667], ["C", 0.3333, 0.8333, 0.0667], ["C", 0.1667, 1.0, 0.0667], ["C", 0.3333, 0.3333, 0.0667], ["C", 0.5, 0.6667, 0.0667], ["C", 0.5, 0.1667, 0.0667], ["C", 0.6667, 0.5, 0.0667], ["C", 0.8333, 0.8333, 0.0667], ["C", 0.6667, 1.0, 0.0667], ["C", 0.8333, 0.3333, 0.0667], ["C", 0.0, 0.6667, 0.0667], ["C", 0.0, 0.1667, 0.0667], ["Si", 0.1667, 0.5, 0.1069], ["Si", 0.3333, 0.8333, 0.1069], ["Si", 0.1667, 1.0, 0.1069], ["Si", 0.3333, 0.3333, 0.1069], ["Si", 0.5, 0.6667, 0.1069], ["Si", 0.5, 0.1667, 0.1069], ["Si", 0.6667, 0.5, 0.1069], ["Si", 0.8333, 0.8333, 0.1069], ["Si", 0.6667, 1.0, 0.1069], ["Si", 0.8333, 0.3333, 0.1069], ["Si", 0.0, 0.6667, 0.1069], ["Si", 0.0, 0.1667, 0.1069], ["C", 0.1667, 0.6667, 0.1203], ["C", 0.3333, 0.0, 0.1203], ["C", 0.1667, 0.1667, 0.1203], ["C", 0.3333, 0.5, 0.1203], ["C", 0.5, 0.8333, 0.1203], ["C", 0.5, 0.3333, 0.1203], ["C", 0.6667, 0.6667, 0.1203], ["C", 0.8333, 0.0, 0.1203], ["C", 0.6667, 0.1667, 0.1203], ["C", 0.8333, 0.5, 0.1203], ["C", 0.0, 0.8333, 0.1203], ["C", 0.0, 0.3333, 0.1203], ["Si", 0.1667, 0.6667, 0.1604], ["Si", 0.3333, 0.0, 0.1604], ["Si", 0.1667, 0.1667, 0.1604], ["Si", 0.3333, 0.5, 0.1604], ["Si", 0.5, 0.8333, 0.1604], ["Si", 0.5, 0.3333, 0.1604], ["Si", 0.6667, 0.6667, 0.1604], ["Si", 0.8333, 0.0, 0.1604], ["Si", 0.6667, 0.1667, 0.1604], ["Si", 0.8333, 0.5, 0.1604], ["Si", 0.0, 0.8333, 0.1604], ["Si", 0.0, 0.3333, 0.1604], ["C", 1.0, 0.5, 0.1736], ["C", 0.1667, 0.8333, 0.1736], ["C", 0.0, 0.0, 0.1736], ["C", 0.1667, 0.3333, 0.1736], ["C", 0.3333, 0.6667, 0.1736], ["C", 0.3333, 0.1667, 0.1736], ["C", 0.5, 0.5, 0.1736], ["C", 0.6667, 0.8333, 0.1736], ["C", 0.5, 1.0, 0.1736], ["C", 0.6667, 0.3333, 0.1736], ["C", 0.8333, 0.6667, 0.1736], ["C", 0.8333, 0.1667, 0.1736], ["Si", 1.0, 0.5, 0.2138], ["Si", 0.1667, 0.8333, 0.2138], ["Si", 0.0, 0.0, 0.2138], ["Si", 0.1667, 0.3333, 0.2138], ["Si", 0.3333, 0.6667, 0.2138], ["Si", 0.3333, 0.1667, 0.2138], ["Si", 0.5, 0.5, 0.2138], ["Si", 0.6667, 0.8333, 0.2138], ["Si", 0.5, 1.0, 0.2138], ["Si", 0.6667, 0.3333, 0.2138], ["Si", 0.8333, 0.6667, 0.2138], ["Si", 0.8333, 0.1667, 0.2138], ["C", 0.1667, 0.6667, 0.2272], ["C", 0.3333, 0.0, 0.2272], ["C", 0.1667, 0.1667, 0.2272], ["C", 0.3333, 0.5, 0.2272], ["C", 0.5, 0.8333, 0.2272], ["C", 0.5, 0.3333, 0.2272], ["C", 0.6667, 0.6667, 0.2272], ["C", 0.8333, 0.0, 0.2272], ["C", 0.6667, 0.1667, 0.2272], ["C", 0.8333, 0.5, 0.2272], ["C", 0.0, 0.8333, 0.2272], ["C", 0.0, 0.3333, 0.2272], ["H", 0.1667, 0.6667, 0.2499], ["H", 0.3333, 0.0, 0.2499], ["H", 0.1667, 0.1667, 0.2499], ["H", 0.3333, 0.5, 0.2499], ["H", 0.5, 0.8333, 0.2499], ["H", 0.5, 0.3333, 0.2499], ["H", 0.6667, 0.6667, 0.2499], ["H", 0.8333, 0.0, 0.2499], ["H", 0.6667, 0.1667, 0.2499], ["H", 0.8333, 0.5, 0.2499], ["H", 0.0, 0.8333, 0.2499], ["H", 0.0, 0.3333, 0.2499], ["O", 0.7945, 0.6571, 0.7828], ["O", 0.0039, 0.501, 0.6152], ["Ge", 0.723, 0.3497, 0.7389], ["O", 0.8368, 0.8324, 0.7372], ["O", 0.012, 0.1684, 0.6621], ["Ge", 0.1672, 0.8328, 0.7252], ["Ga", 0.6236, 0.2735, 0.8922], ["O", 0.9967, 0.5045, 0.9654], ["O", 0.3318, 0.9951, 0.7129], ["O", 0.1683, 0.6381, 0.8649], ["Ge", 0.667, 0.6683, 0.9503], ["O", 0.8086, 0.5357, 0.7284], ["O", 0.7853, 0.3407, 0.9216], ["O", 0.1861, 0.8197, 0.8188], ["Ge", 0.7946, 0.9731, 0.7468], ["Ge", 0.1685, 0.0904, 0.9406], ["Ga", 0.5192, 0.5281, 0.8943], ["Ga", 0.739, 0.5205, 0.6408], ["O", 0.8081, 0.1719, 0.964], ["O", 0.3213, 0.1599, 0.616], ["O", 0.3294, 0.6765, 0.6159], ["O", 0.6657, 0.8204, 0.9655], ["O", 0.9308, 0.5645, 0.8271], ["O", 0.3186, 0.1632, 0.9642], ["O", 0.5711, 0.3236, 0.7581], ["O", 0.1404, 0.8676, 0.7606], ["Ga", 0.3801, 0.8366, 0.9488], ["O", 0.4316, 0.2907, 0.7117], ["Ge", 0.306, 0.5075, 0.7866], ["O", 0.6314, 0.1422, 0.8038], ["O", 0.2985, 0.3312, 0.6637], ["O", 0.5731, 0.5806, 0.7359], ["Ge", 0.2974, 0.1278, 0.697], ["O", 0.9292, 0.6251, 0.6576], ["Ga", 0.1672, 0.1813, 0.6374], ["O", 0.0085, 0.0048, 0.6167], ["O", 0.9336, 0.3002, 0.8164], ["O", 0.5061, 0.0334, 0.6158], ["O", 0.6922, 0.8619, 0.6183], ["O", 0.5254, 0.3685, 0.8883], ["O", 0.6325, 0.8867, 0.766], ["Ga", 0.6779, 0.1852, 0.6402], ["O", 0.3484, 0.6725, 0.9664], ["Ge", 0.7764, 0.577, 0.816], ["Ga", 0.1391, 0.801, 0.9217], ["Ga", 0.5144, 0.0015, 0.6887], ["O", 0.1643, 0.9749, 0.9147], ["O", 0.0222, 0.3527, 0.7083], ["O", 0.0858, 0.4446, 0.9145], ["O", 0.2167, 0.6996, 0.7245], ["Ge", 0.3305, 0.6926, 0.6525], ["O", 0.8433, 0.3406, 0.6632], ["O", 0.515, 0.5141, 0.9657], ["Ge", 0.9433, 0.2843, 0.7803], ["Ge", 0.6665, 0.1879, 0.946], ["O", 0.1624, 0.5548, 0.6662], ["O", 0.3058, 0.781, 0.9133], ["O", 0.6936, 0.2137, 0.7147], ["Ga", 0.3497, 0.018, 0.6395], ["O", 0.6648, 0.674, 0.9144], ["O", 0.8318, 0.6798, 0.6152], ["O", 0.7085, 0.0603, 0.6669], ["O", 0.1598, 0.8514, 0.6187], ["Ga", 0.8289, 0.0065, 0.6435], ["Ge", 0.1253, 0.6397, 0.8295], ["Ga", 0.172, 0.5066, 0.7317], ["Ge", 0.2636, 0.9254, 0.7889], ["O", 0.5482, 0.1155, 0.9176], ["O", 0.2, 0.8339, 0.9629], ["O", 0.641, 0.3096, 0.9674], ["O", 0.3614, 0.8626, 0.6623], ["O", 0.8193, 0.6676, 0.9653], ["O", 0.8439, 0.3537, 0.7643], ["O", 0.6594, 0.3863, 0.817], ["Ge", 0.9936, 0.5023, 0.652], ["O", 0.0159, 0.0113, 0.9636], ["O", 0.3371, 0.1058, 0.7976], ["O", 0.7136, 0.6638, 0.8392], ["O", 0.5169, 0.0024, 0.9669], ["O", 0.5009, 0.5022, 0.617], ["O", 0.1353, 0.122, 0.7095], ["Ga", 0.1428, 0.2911, 0.6914], ["O", 0.6829, 0.35, 0.6178], ["O", 0.4679, 0.5624, 0.8069], ["O", 0.5106, 0.142, 0.6648], ["O", 0.4076, 0.8969, 0.7773], ["Ga", 0.7671, 0.289, 0.8297], ["O", 0.9756, 0.6383, 0.9144], ["Ge", 0.414, 0.4093, 0.7362], ["O", 0.724, 0.2476, 0.8654], ["Ga", 0.9868, 0.8199, 0.6402], ["O", 0.6118, 0.4979, 0.6675], ["O", 0.8532, 0.0465, 0.7127], ["O", 0.1682, 0.2203, 0.9179], ["Ga", 0.4416, 0.8075, 0.7452], ["O", 0.1693, 0.3255, 0.6149], ["O", 0.538, 0.8911, 0.7139], ["Ga", 0.8408, 0.2091, 0.6939], ["Ge", 0.75, 0.6414, 0.7468], ["O", 0.2891, 0.439, 0.7148], ["O", 0.9054, 0.1081, 0.7711], ["O", 0.2268, 0.5739, 0.8123], ["Ga", 0.5807, 0.9544, 0.7988], ["O", 0.3526, 0.6212, 0.7564], ["O", 0.1743, 0.3533, 0.9662], ["O", 0.2189, 0.0483, 0.6629], ["O", 0.454, 0.6457, 0.6653], ["Ga", 0.9569, 0.9424, 0.7007], ["Ge", 0.9561, 0.4826, 0.9292], ["Ga", 0.3032, 0.6377, 0.8878], ["O", 0.0343, 0.8197, 0.7032], ["Ga", 0.5265, 0.2357, 0.7927], ["O", 0.335, 0.366, 0.7701], ["Ge", 0.5583, 0.6849, 0.834], ["Ge", 0.4583, 0.4919, 0.6539], ["O", 0.884, 0.8785, 0.664], ["Ge", 0.1957, 0.3851, 0.93], ["O", 0.5912, 0.8599, 0.8291], ["O", 0.3504, 0.521, 0.9123], ["O", 0.1168, 0.4096, 0.7675], ["O", 0.4657, 0.6313, 0.8674], ["O", 0.8174, 0.1598, 0.6167]]}, "structure_after_r2scan": {"lattice_angstrom": [[9.228, 5.328, 0.0], [-9.228, 5.328, 0.0], [0.0, 0.0, 47.106]], "sites_fractional": [["Si", 0.0005, 0.4984, 0.5809], ["Si", 0.1643, 0.8332, 0.5824], ["Si", 0.0006, 0.0015, 0.5808], ["Si", 0.1661, 0.3327, 0.5812], ["Si", 0.3335, 0.6683, 0.5817], ["Si", 0.3314, 0.165, 0.5814], ["Si", 0.4967, 0.4994, 0.5823], ["Si", 0.6711, 0.8375, 0.5839], ["Si", 0.501, 0.0029, 0.581], ["Si", 0.6684, 0.3351, 0.5818], ["Si", 0.831, 0.6678, 0.5802], ["Si", 0.8323, 0.1653, 0.5818], ["C", 0.1663, 0.6681, 0.5689], ["C", 0.3315, 0.9982, 0.5686], ["C", 0.1671, 0.1663, 0.5677], ["C", 0.3329, 0.5015, 0.5686], ["C", 0.5023, 0.8353, 0.5695], ["C", 0.4999, 0.3333, 0.5693], ["C", 0.6637, 0.6668, 0.569], ["C", 0.8347, 0.001, 0.5683], ["C", 0.6676, 0.1691, 0.5683], ["C", 0.8335, 0.5012, 0.5684], ["C", 0.9995, 0.8337, 0.5685], ["C", 0.9988, 0.332, 0.5682], ["Si", 0.1667, 0.6672, 0.5285], ["Si", 0.3325, 0.9991, 0.5284], ["Si", 0.1666, 0.1665, 0.5281], ["Si", 0.3335, 0.5004, 0.5285], ["Si", 0.5008, 0.8335, 0.5289], ["Si", 0.5, 0.3333, 0.5286], ["Si", 0.6655, 0.6668, 0.5287], ["Si", 0.8335, 0.0001, 0.5284], ["Si", 0.6671, 0.1674, 0.5283], ["Si", 0.833, 0.4998, 0.5282], ["Si", 0.0002, 0.8335, 0.5282], ["Si", 0.9996, 0.3326, 0.5283], ["C", 0.1667, 0.5, 0.5151], ["C", 0.3333, 0.8333, 0.5151], ["C", 0.1667, 1.0, 0.5151], ["C", 0.3333, 0.3333, 0.5151], ["C", 0.5, 0.6667, 0.5151], ["C", 0.5, 0.1667, 0.5151], ["C", 0.6667, 0.5, 0.5151], ["C", 0.8333, 0.8333, 0.5151], ["C", 0.6667, 1.0, 0.5151], ["C", 0.8333, 0.3333, 0.5151], ["C", 0.0, 0.6667, 0.5151], ["C", 0.0, 0.1667, 0.5151], ["Si", 0.1667, 0.5, 0.4749], ["Si", 0.3333, 0.8333, 0.4749], ["Si", 0.1667, 1.0, 0.4749], ["Si", 0.3333, 0.3333, 0.4749], ["Si", 0.5, 0.6667, 0.4749], ["Si", 0.5, 0.1667, 0.4749], ["Si", 0.6667, 0.5, 0.4749], ["Si", 0.8333, 0.8333, 0.4749], ["Si", 0.6667, 1.0, 0.4749], ["Si", 0.8333, 0.3333, 0.4749], ["Si", 0.0, 0.6667, 0.4749], ["Si", 0.0, 0.1667, 0.4749], ["C", 0.1667, 0.6667, 0.4615], ["C", 0.3333, 0.0, 0.4615], ["C", 0.1667, 0.1667, 0.4615], ["C", 0.3333, 0.5, 0.4615], ["C", 0.5, 0.8333, 0.4615], ["C", 0.5, 0.3333, 0.4615], ["C", 0.6667, 0.6667, 0.4615], ["C", 0.8333, 0.0, 0.4615], ["C", 0.6667, 0.1667, 0.4615], ["C", 0.8333, 0.5, 0.4615], ["C", 0.0, 0.8333, 0.4615], ["C", 0.0, 0.3333, 0.4615], ["Si", 0.1667, 0.6667, 0.4214], ["Si", 0.3333, 0.0, 0.4214], ["Si", 0.1667, 0.1667, 0.4214], ["Si", 0.3333, 0.5, 0.4214], ["Si", 0.5, 0.8333, 0.4214], ["Si", 0.5, 0.3333, 0.4214], ["Si", 0.6667, 0.6667, 0.4214], ["Si", 0.8333, 0.0, 0.4214], ["Si", 0.6667, 0.1667, 0.4214], ["Si", 0.8333, 0.5, 0.4214], ["Si", 0.0, 0.8333, 0.4214], ["Si", 0.0, 0.3333, 0.4214], ["C", 1.0, 0.5, 0.4082], ["C", 0.1667, 0.8333, 0.4082], ["C", 0.0, 0.0, 0.4082], ["C", 0.1667, 0.3333, 0.4082], ["C", 0.3333, 0.6667, 0.4082], ["C", 0.3333, 0.1667, 0.4082], ["C", 0.5, 0.5, 0.4082], ["C", 0.6667, 0.8333, 0.4082], ["C", 0.5, 1.0, 0.4082], ["C", 0.6667, 0.3333, 0.4082], ["C", 0.8333, 0.6667, 0.4082], ["C", 0.8333, 0.1667, 0.4082], ["Si", 1.0, 0.5, 0.368], ["Si", 0.1667, 0.8333, 0.368], ["Si", 0.0, 0.0, 0.368], ["Si", 0.1667, 0.3333, 0.368], ["Si", 0.3333, 0.6667, 0.368], ["Si", 0.3333, 0.1667, 0.368], ["Si", 0.5, 0.5, 0.368], ["Si", 0.6667, 0.8333, 0.368], ["Si", 0.5, 1.0, 0.368], ["Si", 0.6667, 0.3333, 0.368], ["Si", 0.8333, 0.6667, 0.368], ["Si", 0.8333, 0.1667, 0.368], ["C", 0.1667, 0.6667, 0.3546], ["C", 0.3333, 0.0, 0.3546], ["C", 0.1667, 0.1667, 0.3546], ["C", 0.3333, 0.5, 0.3546], ["C", 0.5, 0.8333, 0.3546], ["C", 0.5, 0.3333, 0.3546], ["C", 0.6667, 0.6667, 0.3546], ["C", 0.8333, 0.0, 0.3546], ["C", 0.6667, 0.1667, 0.3546], ["C", 0.8333, 0.5, 0.3546], ["C", 0.0, 0.8333, 0.3546], ["C", 0.0, 0.3333, 0.3546], ["H", 0.1667, 0.6667, 0.3318], ["H", 0.3333, 0.0, 0.3318], ["H", 0.1667, 0.1667, 0.3318], ["H", 0.3333, 0.5, 0.3318], ["H", 0.5, 0.8333, 0.3318], ["H", 0.5, 0.3333, 0.3318], ["H", 0.6667, 0.6667, 0.3318], ["H", 0.8333, 0.0, 0.3318], ["H", 0.6667, 0.1667, 0.3318], ["H", 0.8333, 0.5, 0.3318], ["H", 0.0, 0.8333, 0.3318], ["H", 0.0, 0.3333, 0.3318], ["Si", 0.9977, 0.4984, 0.9997], ["Si", 0.1712, 0.8304, 0.9983], ["Si", 0.0027, 0.0015, 0.9986], ["Si", 0.1676, 0.336, 0.0007], ["Si", 0.3352, 0.6643, 0.0006], ["Si", 0.3305, 0.1655, 0.9992], ["Si", 0.501, 0.4999, 0.0005], ["Si", 0.6667, 0.8314, 0.0003], ["Si", 0.5028, 0.9999, 0.0023], ["Si", 0.6618, 0.3294, 0.0012], ["Si", 0.8322, 0.6655, 0.0001], ["Si", 0.8292, 0.1661, 0.999], ["C", 0.1664, 0.6643, 0.0129], ["C", 0.3334, 0.9993, 0.0127], ["C", 0.166, 0.1673, 0.0131], ["C", 0.3346, 0.4994, 0.0138], ["C", 0.501, 0.8323, 0.014], ["C", 0.4965, 0.3314, 0.0133], ["C", 0.6673, 0.6664, 0.0142], ["C", 0.8345, 0.0006, 0.0118], ["C", 0.6668, 0.166, 0.0146], ["C", 0.8314, 0.4985, 0.013], ["C", 0.0034, 0.8331, 0.0115], ["C", 0.9978, 0.3317, 0.0127], ["Si", 0.1664, 0.6663, 0.0531], ["Si", 0.3328, 0.9997, 0.0532], ["Si", 0.1665, 0.1667, 0.0532], ["Si", 0.3337, 0.5, 0.0536], ["Si", 0.5003, 0.8329, 0.0537], ["Si", 0.4988, 0.3328, 0.0534], ["Si", 0.6667, 0.6665, 0.0537], ["Si", 0.8338, 0.0004, 0.0528], ["Si", 0.6669, 0.1665, 0.054], ["Si", 0.833, 0.4998, 0.0533], ["Si", 0.001, 0.8333, 0.0526], ["Si", 0.9992, 0.3327, 0.0531], ["C", 0.1667, 0.5, 0.0667], ["C", 0.3333, 0.8333, 0.0667], ["C", 0.1667, 1.0, 0.0667], ["C", 0.3333, 0.3333, 0.0667], ["C", 0.5, 0.6667, 0.0667], ["C", 0.5, 0.1667, 0.0667], ["C", 0.6667, 0.5, 0.0667], ["C", 0.8333, 0.8333, 0.0667], ["C", 0.6667, 1.0, 0.0667], ["C", 0.8333, 0.3333, 0.0667], ["C", 0.0, 0.6667, 0.0667], ["C", 0.0, 0.1667, 0.0667], ["Si", 0.1667, 0.5, 0.1069], ["Si", 0.3333, 0.8333, 0.1069], ["Si", 0.1667, 1.0, 0.1069], ["Si", 0.3333, 0.3333, 0.1069], ["Si", 0.5, 0.6667, 0.1069], ["Si", 0.5, 0.1667, 0.1069], ["Si", 0.6667, 0.5, 0.1069], ["Si", 0.8333, 0.8333, 0.1069], ["Si", 0.6667, 1.0, 0.1069], ["Si", 0.8333, 0.3333, 0.1069], ["Si", 0.0, 0.6667, 0.1069], ["Si", 0.0, 0.1667, 0.1069], ["C", 0.1667, 0.6667, 0.1203], ["C", 0.3333, 0.0, 0.1203], ["C", 0.1667, 0.1667, 0.1203], ["C", 0.3333, 0.5, 0.1203], ["C", 0.5, 0.8333, 0.1203], ["C", 0.5, 0.3333, 0.1203], ["C", 0.6667, 0.6667, 0.1203], ["C", 0.8333, 0.0, 0.1203], ["C", 0.6667, 0.1667, 0.1203], ["C", 0.8333, 0.5, 0.1203], ["C", 0.0, 0.8333, 0.1203], ["C", 0.0, 0.3333, 0.1203], ["Si", 0.1667, 0.6667, 0.1604], ["Si", 0.3333, 0.0, 0.1604], ["Si", 0.1667, 0.1667, 0.1604], ["Si", 0.3333, 0.5, 0.1604], ["Si", 0.5, 0.8333, 0.1604], ["Si", 0.5, 0.3333, 0.1604], ["Si", 0.6667, 0.6667, 0.1604], ["Si", 0.8333, 0.0, 0.1604], ["Si", 0.6667, 0.1667, 0.1604], ["Si", 0.8333, 0.5, 0.1604], ["Si", 0.0, 0.8333, 0.1604], ["Si", 0.0, 0.3333, 0.1604], ["C", 1.0, 0.5, 0.1736], ["C", 0.1667, 0.8333, 0.1736], ["C", 0.0, 0.0, 0.1736], ["C", 0.1667, 0.3333, 0.1736], ["C", 0.3333, 0.6667, 0.1736], ["C", 0.3333, 0.1667, 0.1736], ["C", 0.5, 0.5, 0.1736], ["C", 0.6667, 0.8333, 0.1736], ["C", 0.5, 1.0, 0.1736], ["C", 0.6667, 0.3333, 0.1736], ["C", 0.8333, 0.6667, 0.1736], ["C", 0.8333, 0.1667, 0.1736], ["Si", 1.0, 0.5, 0.2138], ["Si", 0.1667, 0.8333, 0.2138], ["Si", 0.0, 0.0, 0.2138], ["Si", 0.1667, 0.3333, 0.2138], ["Si", 0.3333, 0.6667, 0.2138], ["Si", 0.3333, 0.1667, 0.2138], ["Si", 0.5, 0.5, 0.2138], ["Si", 0.6667, 0.8333, 0.2138], ["Si", 0.5, 1.0, 0.2138], ["Si", 0.6667, 0.3333, 0.2138], ["Si", 0.8333, 0.6667, 0.2138], ["Si", 0.8333, 0.1667, 0.2138], ["C", 0.1667, 0.6667, 0.2272], ["C", 0.3333, 0.0, 0.2272], ["C", 0.1667, 0.1667, 0.2272], ["C", 0.3333, 0.5, 0.2272], ["C", 0.5, 0.8333, 0.2272], ["C", 0.5, 0.3333, 0.2272], ["C", 0.6667, 0.6667, 0.2272], ["C", 0.8333, 0.0, 0.2272], ["C", 0.6667, 0.1667, 0.2272], ["C", 0.8333, 0.5, 0.2272], ["C", 0.0, 0.8333, 0.2272], ["C", 0.0, 0.3333, 0.2272], ["H", 0.1667, 0.6667, 0.2499], ["H", 0.3333, 0.0, 0.2499], ["H", 0.1667, 0.1667, 0.2499], ["H", 0.3333, 0.5, 0.2499], ["H", 0.5, 0.8333, 0.2499], ["H", 0.5, 0.3333, 0.2499], ["H", 0.6667, 0.6667, 0.2499], ["H", 0.8333, 0.0, 0.2499], ["H", 0.6667, 0.1667, 0.2499], ["H", 0.8333, 0.5, 0.2499], ["H", 0.0, 0.8333, 0.2499], ["H", 0.0, 0.3333, 0.2499], ["O", 0.7869, 0.6208, 0.7794], ["O", 0.0018, 0.4932, 0.6151], ["Ge", 0.7089, 0.3196, 0.7368], ["O", 0.8015, 0.7921, 0.7313], ["O", 0.0085, 0.1539, 0.6616], ["Ge", 0.166, 0.7994, 0.7246], ["Ga", 0.6216, 0.2646, 0.8925], ["O", 0.9959, 0.5018, 0.9653], ["O", 0.3302, 0.9651, 0.7134], ["O", 0.1617, 0.608, 0.8641], ["Ge", 0.6666, 0.6655, 0.9506], ["O", 0.7807, 0.4999, 0.7244], ["O", 0.7854, 0.3333, 0.9212], ["O", 0.1966, 0.7792, 0.8172], ["Ge", 0.7202, 0.9141, 0.7373], ["Ge", 0.1674, 0.0852, 0.941], ["Ga", 0.5205, 0.5222, 0.8943], ["Ga", 0.7356, 0.5117, 0.6401], ["O", 0.8079, 0.1686, 0.9641], ["O", 0.3175, 0.1513, 0.6164], ["O", 0.3305, 0.6711, 0.6161], ["O", 0.665, 0.8177, 0.9653], ["O", 0.9214, 0.538, 0.8253], ["O", 0.318, 0.1594, 0.9643], ["O", 0.555, 0.2843, 0.7566], ["O", 0.1312, 0.821, 0.7601], ["Ga", 0.3793, 0.8337, 0.9486], ["O", 0.4206, 0.2566, 0.7109], ["Ge", 0.2764, 0.4487, 0.7888], ["O", 0.6006, 0.0992, 0.8037], ["O", 0.2939, 0.3131, 0.6633], ["O", 0.5477, 0.5409, 0.7373], ["Ge", 0.2872, 0.0914, 0.6972], ["O", 0.924, 0.6084, 0.6575], ["Ga", 0.164, 0.1744, 0.6357], ["O", 0.0049, 0.0005, 0.6165], ["O", 0.8936, 0.2409, 0.8138], ["O", 0.5042, 0.0251, 0.6157], ["O", 0.6901, 0.8508, 0.618], ["O", 0.5302, 0.3653, 0.8871], ["O", 0.5943, 0.7958, 0.7637], ["Ga", 0.676, 0.172, 0.6396], ["O", 0.3466, 0.6699, 0.9662], ["Ge", 0.7655, 0.5436, 0.8133], ["Ga", 0.1359, 0.7948, 0.9224], ["Ga", 0.524, 0.9882, 0.6889], ["O", 0.1613, 0.9682, 0.9152], ["O", 0.0184, 0.3295, 0.7068], ["O", 0.0884, 0.4406, 0.9149], ["O", 0.2231, 0.6694, 0.7232], ["Ge", 0.3278, 0.6771, 0.6526], ["O", 0.8414, 0.3225, 0.663], ["O", 0.5145, 0.5115, 0.9657], ["Ge", 0.9032, 0.2368, 0.7776], ["Ge", 0.6651, 0.1824, 0.9466], ["O", 0.1577, 0.5437, 0.6659], ["O", 0.3032, 0.7738, 0.9129], ["O", 0.6865, 0.1808, 0.7135], ["Ga", 0.3505, 0.0065, 0.6394], ["O", 0.6657, 0.6668, 0.9145], ["O", 0.8324, 0.6732, 0.6154], ["O", 0.7048, 0.0396, 0.666], ["O", 0.1605, 0.8429, 0.6186], ["Ga", 0.8312, 0.9903, 0.6422], ["Ge", 0.1117, 0.5989, 0.8289], ["Ga", 0.1513, 0.4571, 0.7339], ["Ge", 0.2616, 0.8881, 0.7875], ["O", 0.5456, 0.1095, 0.9181], ["O", 0.2001, 0.8313, 0.9629], ["O", 0.642, 0.3074, 0.9672], ["O", 0.3692, 0.8487, 0.6637], ["O", 0.8193, 0.6655, 0.9653], ["O", 0.8469, 0.3474, 0.7607], ["O", 0.6462, 0.3531, 0.8146], ["Ge", 0.9885, 0.4861, 0.6516], ["O", 0.0147, 0.0088, 0.9638], ["O", 0.3175, 0.0658, 0.7958], ["O", 0.703, 0.6335, 0.8356], ["O", 0.5165, 0.9996, 0.9668], ["O", 0.5005, 0.4943, 0.6172], ["O", 0.1265, 0.0889, 0.7094], ["Ga", 0.1398, 0.2621, 0.6916], ["O", 0.6818, 0.3412, 0.6178], ["O", 0.4369, 0.518, 0.8095], ["O", 0.5108, 0.1259, 0.665], ["O", 0.4089, 0.8745, 0.7729], ["Ga", 0.7363, 0.2397, 0.8291], ["O", 0.9762, 0.631, 0.9139], ["Ge", 0.4002, 0.3638, 0.7376], ["O", 0.7117, 0.2254, 0.8655], ["Ga", 0.9896, 0.8046, 0.6405], ["O", 0.6083, 0.4832, 0.6673], ["O", 0.8502, 0.0244, 0.7114], ["O", 0.1713, 0.2169, 0.9181], ["Ga", 0.4134, 0.7498, 0.7451], ["O", 0.1686, 0.3235, 0.6151], ["O", 0.5494, 0.8754, 0.7171], ["Ga", 0.8418, 0.1867, 0.692], ["Ge", 0.7304, 0.6089, 0.7441], ["O", 0.2769, 0.3991, 0.7171], ["O", 0.7827, 0.0501, 0.7671], ["O", 0.1703, 0.4912, 0.8121], ["Ga", 0.5958, 0.9299, 0.7922], ["O", 0.3044, 0.5684, 0.7603], ["O", 0.1725, 0.3484, 0.9664], ["O", 0.2153, 0.022, 0.663], ["O", 0.4457, 0.6247, 0.6664], ["Ga", 0.9464, 0.9097, 0.7016], ["Ge", 0.9556, 0.4759, 0.9293], ["Ga", 0.2988, 0.6262, 0.8885], ["O", 0.0313, 0.7912, 0.7039], ["Ga", 0.5062, 0.1995, 0.7918], ["O", 0.3251, 0.3219, 0.772], ["Ge", 0.5488, 0.6583, 0.8323], ["Ge", 0.4538, 0.4745, 0.6538], ["O", 0.8857, 0.8618, 0.6638], ["Ge", 0.1978, 0.3805, 0.9306], ["O", 0.5892, 0.8319, 0.824], ["O", 0.3527, 0.5161, 0.9126], ["O", 0.0842, 0.3237, 0.766], ["O", 0.4675, 0.6223, 0.8669], ["O", 0.8152, 0.1498, 0.6165]]}, "definitions": "The barrier for holes is the channel's valence edge less the insulator's, and that for electrons is the insulator's conduction edge less the channel's. By our own rule, the glass's valence edge passes over one filled level for every 20 anions, which in oxides usually puts it 0.2 to 0.7 eV under the highest, and with nitrogen can put it further. Its conduction edge passes over up to as many empty levels that are spread over fewer than ten atoms.", "run_times": ["r²SCAN and HSE06 on the channel's crystal (8 atoms): 8 s on 16 vCPUs (Intel Xeon).", "melt, quench and vibrations of the glass with PET-MAD, 6 runs (121 atoms): 2,580 to 3,208 s each on 4 vCPUs (AMD EPYC).", "r²SCAN relaxation of the glass in the DFT code, 6 runs (121 atoms): 182 to 1,149 s each on 16 vCPUs (AMD EPYC, Intel Xeon).", "levels of the glass in the DFT code, once with HSE06 and twice with dielectric-dependent PBE0, 6 runs (121 atoms): 630 to 1,525 s each on 16 vCPUs (AMD EPYC, Intel Xeon).", "melt and quench of the insulator on the channel with PET-MAD, 10 runs (290 atoms): 1,014 to 2,062 s each on 16 vCPUs (AMD EPYC, Intel Xeon).", "r²SCAN relaxation of the stack in the DFT code, 10 runs (386 atoms): 185 to 809 s each on 16 vCPUs (Intel Xeon)."]}